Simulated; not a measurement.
{"series": "A free film of a compound in the phase tetragonal (P4₂/nmc) with (112) faces, 4 layers of cations thick, at its crystal's own lattice, bare", "what_changes": "the compound", "about": "These values are gathered from the members' own records, and the series may have further members that aren't given here. A pair of members is compared in the methods that have both. The methods disagree on it if two put it in opposite orders, each by more than any stated margin, and it's otherwise too close to tell if one is within that margin. Signs are counted likewise. A percentage is null where the mean size is within the margin. Agreement between methods doesn't show that they're right.", "quantities": [{"quantity": "the film's energy over the compound's usual crystal, in meV per cation", "methods_and_checks": ["Single points, in VASP unless another code is named, on r²SCAN+rVV10 structures that the learned potential PET-MAD searched, at 0 K with static nuclei. One-shot HSE06 is HSE06's energy and levels on r²SCAN+rVV10's orbitals, without self-consistency. r²SCAN+rVV10's bare surface energies, as means over Wulff shapes, against 17 measured on oxides, nearly all by calorimetry on powders: 28% off on average (our mark is 25%), and 7 are too large in size; the changes between them are 79% off (mark 50%), and 37 of 49 go the right way. This missed our marks. The measurements disagree too: monoclinic ZrO2 has 3.45 J/m² by its heat of solution (Radha et al., 2009), and 1.93 by that of adsorbing water (Drazin and Castro, 2015). r²SCAN+rVV10's shifts of the outer atoms, against 18 from diffraction on TiO2, Al2O3, MgO and ZnO: 64% off on average (our mark is 40%), and 12 are too large in size; 16 of 18 have the right sign. This missed our marks. A search with twice the effort, from another seed, found a lower form, by over 0.02 J/m², in 0 of 40 bare films that keep their phase. The largest gain was 0.00 J/m², or 0% of their mean surface energy. The records give the forms so found, but a film with no such start may have missed as much."], "members": [{"member": "HfO2", "note": "It has left its phase, as it was cut.", "r²SCAN+rVV10": 1129.2, "r²SCAN": 1003.2, "PBEsol": 914.2, "LDA": 1017.3, "one-shot HSE06": 926.2, "HSE06": 921.1}, {"member": "ZrO2", "note": "It has left its phase, as it was cut.", "r²SCAN+rVV10": 1017.4, "r²SCAN": 899.8, "PBEsol": 824.2, "LDA": 928.6, "one-shot HSE06": 844.5, "HSE06": 842.0}, {"member": "Hf0.5Zr0.5O2", "note": "It has left its phase, as it was cut.", "r²SCAN+rVV10": 1071.1, "r²SCAN": 949.3, "PBEsol": 868.3, "LDA": 972.0, "one-shot HSE06": 884.3, "HSE06": 880.4}], "agreement": {"margin": 3.0, "all methods": {"on_each_member's_sign": {"agree": 3, "disagree": 0}, "on_each_pair's_order": {"agree": 3, "disagree": 0}}, "r²SCAN against r²SCAN+rVV10": {"on_each_member's_sign": {"agree": 3, "disagree": 0}, "on_each_pair's_order": {"agree": 3, "disagree": 0}, "mean_difference": -122.0, "mean_absolute_difference_as_percent_of_the_mean_size": 11.4, "mean_absolute_difference_in_changes_between_members_as_percent_of_their_mean_size": 7.5}, "PBEsol against r²SCAN+rVV10": {"on_each_member's_sign": {"agree": 3, "disagree": 0}, "on_each_pair's_order": {"agree": 3, "disagree": 0}, "mean_difference": -204.0, "mean_absolute_difference_as_percent_of_the_mean_size": 19.0, "mean_absolute_difference_in_changes_between_members_as_percent_of_their_mean_size": 19.5}, "LDA against r²SCAN+rVV10": {"on_each_member's_sign": {"agree": 3, "disagree": 0}, "on_each_pair's_order": {"agree": 3, "disagree": 0}, "mean_difference": -99.9, "mean_absolute_difference_as_percent_of_the_mean_size": 9.3, "mean_absolute_difference_in_changes_between_members_as_percent_of_their_mean_size": 20.7}, "one-shot HSE06 against r²SCAN+rVV10": {"on_each_member's_sign": {"agree": 3, "disagree": 0}, "on_each_pair's_order": {"agree": 3, "disagree": 0}, "mean_difference": -188.0, "mean_absolute_difference_as_percent_of_the_mean_size": 17.5, "mean_absolute_difference_in_changes_between_members_as_percent_of_their_mean_size": 26.9}, "HSE06 against r²SCAN+rVV10": {"on_each_member's_sign": {"agree": 3, "disagree": 0}, "on_each_pair's_order": {"agree": 3, "disagree": 0}, "mean_difference": -191.0, "mean_absolute_difference_as_percent_of_the_mean_size": 17.8, "mean_absolute_difference_in_changes_between_members_as_percent_of_their_mean_size": 29.2}}}, {"quantity": "the film's gap, in eV", "methods_and_checks": ["Single points, in VASP unless another code is named, on r²SCAN+rVV10 structures that the learned potential PET-MAD searched, at 0 K with static nuclei. One-shot HSE06 is HSE06's energy and levels on r²SCAN+rVV10's orbitals, without self-consistency. The crystals' ionisation energies in HSE06, one-shot or self-consistent, against 9 from photoemission on oxides and GaN: 7% off on average (our mark is 10%), and 3 are too large in size; the changes between them are 71% off (mark 50%), and 24 of 27 go the right way. This missed our marks. A search with twice the effort, from another seed, found a lower form, by over 0.02 J/m², in 0 of 40 bare films that keep their phase. The largest gain was 0.00 J/m², or 0% of their mean surface energy. The records give the forms so found, but a film with no such start may have missed as much. One-shot gaps are wider than self-consistent ones by 10% in TiO2, 32% in CeO2, and within 5% of them in our other compounds that had both."], "members": [{"member": "HfO2", "note": "It has left its phase, as it was cut.", "r²SCAN+rVV10": 3.96, "one-shot HSE06": 5.14, "HSE06": 5.02}, {"member": "ZrO2", "note": "It has left its phase, as it was cut.", "r²SCAN+rVV10": 3.75, "one-shot HSE06": 4.93, "HSE06": 4.83}, {"member": "Hf0.5Zr0.5O2", "note": "It has left its phase, as it was cut.", "r²SCAN+rVV10": 3.79, "one-shot HSE06": 4.96, "HSE06": 4.86}], "agreement": {"margin": 0.05, "all methods": {"on_each_member's_sign": {"agree": 3, "disagree": 0}, "on_each_pair's_order": {"agree": 2, "disagree": 0, "too_close_to_tell": 1}}, "one-shot HSE06 against r²SCAN+rVV10": {"on_each_member's_sign": {"agree": 3, "disagree": 0}, "on_each_pair's_order": {"agree": 2, "disagree": 0, "too_close_to_tell": 1}, "mean_difference": 1.18, "mean_absolute_difference_as_percent_of_the_mean_size": 30.7, "mean_absolute_difference_in_changes_between_members_as_percent_of_their_mean_size": 4.8}, "HSE06 against r²SCAN+rVV10": {"on_each_member's_sign": {"agree": 3, "disagree": 0}, "on_each_pair's_order": {"agree": 2, "disagree": 0, "too_close_to_tell": 1}, "mean_difference": 1.07, "mean_absolute_difference_as_percent_of_the_mean_size": 27.9, "mean_absolute_difference_in_changes_between_members_as_percent_of_their_mean_size": 9.5}}}]}